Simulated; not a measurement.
{"formula": "Cs4KF5", "space_group": "I4/m", "property": "band gap", "method": {"name": "HSE06, without phonons or spin–orbit coupling, but for the values that name the coupling", "program": "dft"}, "notes": ["Coordinates of k are in the reciprocal axes of the conventional cell."], "structure": {"cell": {"a": 9.293, "c": 5.904}, "sites": [["Cs", "8h", 0.2015, 0.4024, 0], ["K", "2a", 0, 0, 0], ["F", "2b", 0, 0, 0.5], ["F", "8h", 0.0926, 0.7237, 0]], "relaxed_in": "r²SCAN", "starting_structure": "a calculated one from the Alexandria database"}, "values": {"band_gap_eV": 7.32, "gap_type": "indirect", "valence_top_at": "zone-boundary point k = (1, 0, 0)", "conduction_bottom_at": "Γ", "least_direct_gap_eV": 7.43, "least_direct_gap_at": "Γ", "band_gap_with_spin_orbit_eV": 7.29}, "ground_state": {"method": "r²SCAN", "program": "dft", "energy_above_hull_meV_per_atom": 17, "band_gap_eV": 6.19, "magnetic_order": "none"}, "notes_on_the_results": {"notes": ["The gap with spin–orbit coupling is HSE06's, less the 0.03 eV that the coupling takes from the gap in r²SCAN on this structure."], "on_the_method": {"known_error": "In our tests on 19 halides to which it gave over 6 eV, HSE06 was 2 eV narrower than the measured gap on average."}}, "run_times": {"this_property": ["HSE06 single point with band energies (10 atoms, 24 k-points, bands at 1 k-point): 10 s on 16 vCPUs (Intel Xeon).", "r²SCAN+SOC single point with band energies (10 atoms, 32 k-points, with a search for the band edges over many further k-points): 10 s on 16 vCPUs (Intel Xeon).", "Together these used 5.3 vCPU-minutes.", "Of these, the runs added for a study of the band edges with spin–orbit coupling (methods run: r²SCAN+SOC) used 2.7 vCPU-minutes.", "A calculation may also rest on runs that weren't added for it."]}}